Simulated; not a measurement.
{"formula": "SrTiIrO6", "space_group": "P312", "property": "relaxed structure and formation energy", "method": {"name": "r²SCAN", "program": "dft", "known_error": "On oxides and halides in our tests, it missed measured formation enthalpies by 0.07 eV per atom and volumes by 1% on average. Its competing phases and elements may have used one too. Put on one zero, their energies agreed within 0.13 meV per atom in nine of ten, but about one magnetic run in fifty ended in another state."}, "notes": ["A learned potential took the relaxation's first steps, and DFT finished it. No distortion of lower symmetry was looked for, except any that an order of spins or orbitals brings, so the crystal may be unstable against one.", "The values with spin–orbit coupling rest on a further run, with no atom moved and the spins started along c. All the others leave it out.", "The hull is built from a list of measured and predicted phases of these elements, in the same method. Most of those were relaxed by a learned potential and then loosely by DFT, which in a few left the potential's cell as it was.", "In our tests the cohesive energies of 22 transition metals missed by 0.4 eV per atom on average, and a compound carries its elements' errors in proportion.", "Our list of phases has no other structure of this formula, so none was compared.", "Its gap is called direct or indirect in the zone of the magnetic cell, which is twice as large as the crystal's primitive cell and folds its bands.", "With spin–orbit coupling a gap in r²SCAN is usually too narrow, so it needn't be nearer the real one than the gap without.", "The magnetic orders were compared without spin–orbit coupling, which is strong on Ir, and can change which is lowest.", "r²SCAN can choose the wrong magnetic order, or give one to a crystal that really has none."], "caution": "Some of these results are doubtful; see the notes after them.", "structure": {"cell": {"a": 5.158, "c": 5.371}, "sites": [["Sr", "1a", 0, 0, 0], ["Ti", "1d", "1/3", "2/3", 0.5], ["Ir", "1f", "2/3", "1/3", 0.5], ["O", "6l", 0.3787, 0.0051, 0.6996]], "relaxed_in": "r²SCAN", "before_relaxation": {"source": "a calculated one from the Alexandria database", "space_group": "P312", "cell": {"a": 5.215, "c": 5.428}, "sites": [["Sr", "1a", 0, 0, 0], ["Ti", "1d", "1/3", "2/3", 0.5], ["Ir", "1f", "2/3", "1/3", 0.5], ["O", "6l", 0.3777, 0.0038, 0.7002]]}}, "values": {"formation_energy_eV_per_atom": -2.199, "energy_above_hull_meV_per_atom": 39, "cohesive_energy_eV_per_atom": 5.6, "band_gap_eV": 0.91, "gap_is_direct": false, "least_direct_gap_eV": 0.94, "density_g_per_cm3": 5.68, "volume_Å3_per_atom": 13.75, "magnetic_order": "antiferromagnetic", "net_moment_μB_per_formula_unit": 0.0, "formation_energy_with_spin_orbit_eV_per_atom": -2.208, "band_gap_with_spin_orbit_eV": 0.68, "dimensions_of_bonding": 3, "is_polar": false, "nearest_neighbours_Å": {"Ir–O": 1.93, "Ti–O": 1.96, "Sr–O": 2.52}, "neighbours": {"Sr": "6 O at 2.52 Å [SrO₆ octahedron, angles 83 to 97°]", "Ti": "6 O at 1.96 Å [TiO₆ octahedron, angles 79 to 96°]", "Ir": "6 O at 1.93 Å [IrO₆ octahedron, angles 81 to 96°]", "O": "1 Ir at 1.93 Å, 1 Ti at 1.96 Å (Ir–O–Ti 100°) and 1 Sr at 2.52 Å"}, "shortest_distances_of_other_pairs_Å": {"Ti–Ir": 2.98}, "lowest_mixture_of_other_formulas": [{"formula": "SrTiO3", "space_group": "I4/mcm", "share_of_atoms": 0.556, "formation_energy_eV_per_atom": -3.454, "structure_is_from": "the Materials Project"}, {"formula": "IrO2", "space_group": "P4_2/mnm", "share_of_atoms": 0.333, "formation_energy_eV_per_atom": -0.949, "structure_is_from": "the Materials Project"}, {"formula": "O2", "space_group": "C2/m", "share_of_atoms": 0.111, "formation_energy_eV_per_atom": -0.028, "structure_is_from": "the Materials Project"}], "energy_above_that_mixture_meV_per_atom": 39}, "notes_on_the_results": {"notes": ["Through its 6 O, Sr shares corners with 6 Ti and 6 Ir. Through its 6 O, Ti shares edges with 3 Ir, and corners with 6 Sr. Through its 6 O, Ir shares edges with 3 Ti, and corners with 6 Sr.", "The formation energy is relative to fcc Sr (ferromagnetic in r²SCAN, unlike the real metal; the moments lower that metal by about 8 meV per Sr atom), ω-Ti (lower in r²SCAN than its usual form), fcc Ir and O₂ molecules.", "The magnetic order is undecided, since the states that were compared may fill their orbitals differently.", "Without a U, the gap in r²SCAN of a compound with moments on an open d shell can be several times too narrow."]}, "run_times": {"relaxation_and_ground_state": ["The learned potential PET-MAD, first guess at the structure, which DFT may not use (9 atoms): 14 s on 4 vCPUs (AMD EPYC).", "r²SCAN single point, 10 runs: from 6 s (9 atoms, 5×5×5 k-mesh, light settings) to 29 s (9 atoms, 8×8×8 k-mesh, spin-polarised) on 4 vCPUs (AMD EPYC), summing to 2.7 min.", "r²SCAN single point, 4 runs (spin-polarised): from 13 s (18 atoms, 96 k-points, light settings) to 29 s (36 atoms, 48 k-points, light settings) on 16 vCPUs (AMD EPYC), summing to 75 s.", "r²SCAN relaxation, 2 runs (spin-polarised, 5 steps): 11 s (9 atoms, 150 k-points) and 25 s (18 atoms, 90 k-points) on 16 vCPUs (AMD EPYC).", "r²SCAN single point with band energies, 3 runs (18 atoms, spin-polarised): from 12 s (45 k-points, bands at 12 k-points) to 48 s (175 k-points, bands at 162 k-points) on 16 vCPUs (AMD EPYC), summing to 82 s.", "r²SCAN+SOC single point with band energies, 2 runs (18 atoms, 45 k-points): 77 s (bands at 12 k-points) and 8.4 min (with a search for the band edges over many further k-points) on 16 vCPUs (AMD EPYC).", "Together these used 3.6 vCPU-hours."]}}